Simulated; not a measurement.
{"pair": "K–Se", "atomic_numbers": [19, 34], "series": ["Short-range repulsion between K and another atom", "Short-range repulsion between Se and another atom"], "about": "The energy of two neutral atoms as they're pushed together, over that of the separate atoms in the same method. It sets how an ion scatters and slows in plasma etching, sputtering and implantation. Each value is that of the lowest electronic state found with the nuclei at rest. A real collision can be too fast to stay in that state, and can eject electrons, and in a solid the neighbours change the last few eV.", "method": "All-electron calculations in PySCF, spin-unrestricted, with scalar relativity (spin-free X2C), Gaussian nuclei, density fitting and no spin–orbit coupling. The basis is Dyall's uncontracted all-electron triple-zeta one, to which we added even-tempered diffuse functions, and d and f functions in its gaps. It has no counterpoise correction. Of the functionals, r²SCAN is the main one, and only ωB97M-V has a term for dispersion.", "search": "At each distance r²SCAN searched the spins and the numbers of filled σ, π, δ and φ orbitals, in the like double-zeta basis, with real orbitals and the symmetry C2v. It moved one electron at a time, tried the neighbouring distances' configurations and orbitals, and tried opposite spins on the two atoms. The other methods ranked up to twelve of its configurations within 2 eV of its lowest, in that basis. Its own lowest few and each of theirs were then run in the triple-zeta basis, where each method gives its lowest. They all start from r²SCAN's orbitals, so they can miss a state that it puts higher or lacks, as where Hartree–Fock would part the two spins further, or slide into another of the same symmetry. No solution's stability was tested, so one may be a saddle point, and too high. For each free atom, up to eight within 2 eV were run in every method. A d-block atom was also run from every high-spin filling of its s and d orbitals, and of their hybrids. Under about 100 eV, Hartree–Fock then made a like search of its own for the pair, and gives the lower of its two results. MP2 and CCSD(T) weren't run on that search's states.", "correlated_methods": "CCSD(T) is unrestricted MP2 in the triple-zeta basis, plus the difference between CCSD(T) and MP2 in the double-zeta one, without its highest empty orbitals. For the pair it's the lowest over the configurations that are lowest in r²SCAN, ωB97M-V or MP2. A run with an amplitude over 0.6 has broken down, and isn't counted, for the pair or for an atom. CCSD(T) also needs the same Hartree–Fock determinant in both bases. So under 100 eV it isn't given where a jump in the difference between their MP2 correlation energies suggests otherwise, as at about 0.2% of points. MP2 and CCSD(T) correlate the outer 25 of the 53 electrons, and are given only at distances where a gap still lies between those and the rest. In MP2 tests of four heavy pairs that freeze shallow shells, that raised the repulsion by up to 4% at 20 to 110 eV, and by up to 16% at a few eV.", "formulas": "ZBL, Kr–C and Molière aren't calculations of this pair. They're the general screened Coulomb formulas that simulators of sputtering and implantation use, with the last two on Firsov's screening length, as in SDTrimSP's manual (Mutzke et al., report IPP 2019-02).", "numerical_checks": "A sample of 89 pairs was searched again, about twice as widely. Atoms with open d shells are the hardest to search, and there is one such atom in 39 of those pairs, and two in 14. Of the sample's 1845 distances, the second search was over 0.05 eV lower at 5 (at worst by 0.08 eV, for Mg–La at 2.2 Å, or 4% of its energy of 2.11 eV), and the first at 4 (at worst by 0.12 eV, for Br–Zr at 2 Å, or 7.1% of its energy of -1.67 eV). At 24 test geometries of 12 pairs, a much finer grid, exact integrals on the same density, and dropping fewer nearly dependent functions each moved r²SCAN's repulsion by at most 0.004 eV, and at most 0.7%.", "lab_check": "This sort of pair hasn't been checked against measurements, which we have only for pairs of noble gases. Pairs of noble gases missed our check against 26 curves of 14 pairs, which were fitted to the scattering of fast beams between 1954 and 1974, and mostly come from one review (Leonas, Sov. Phys. Usp. 15, 266 (1973)). At the middles of those curves, from 0.4 to 78 eV, r²SCAN's closest approach is off by a mean 5.4% (the mark was 5%, the signed mean is +3.7% and the worst 13%), CCSD(T)'s by 5.4% and the ZBL formula's by 9.7%. In its changes between pairs, of a mean 0.61 Å, r²SCAN is off by 21% (the mark was a third), with the right sign in 219 of the 222 over 0.1 Å.", "free_atoms_in_r²SCAN": {"K": {"spin": 1, "highest_filled_level_eV": -2.59}, "Se": {"spin": 2, "highest_filled_level_eV": -5.98}}, "energies_eV": [{"distance_Å": 0.2, "r²SCAN": 11802.1, "LDA": 11779.0, "PBE0": 11797.9, "ωB97M-V": 11803.6, "Hartree–Fock": 11818.1, "ZBL": 11591.6, "Kr–C": 11558.2, "Molière": 11219.5}, {"distance_Å": 0.25, "r²SCAN": 7205.0, "LDA": 7187.4, "PBE0": 7202.0, "ωB97M-V": 7206.5, "Hartree–Fock": 7216.1, "ZBL": 7154.7, "Kr–C": 7209.4, "Molière": 7145.8}, {"distance_Å": 0.3, "r²SCAN": 4679.9, "LDA": 4665.4, "PBE0": 4677.7, "ωB97M-V": 4681.4, "Hartree–Fock": 4689.1, "ZBL": 4673.7, "Kr–C": 4758.3, "Molière": 4860.1}, {"distance_Å": 0.35, "r²SCAN": 3217.4, "LDA": 3204.8, "PBE0": 3215.5, "ωB97M-V": 3218.8, "Hartree–Fock": 3225.9, "ZBL": 3184.1, "Kr–C": 3268.7, "Molière": 3460.4}, {"distance_Å": 0.4, "r²SCAN": 2316.5, "LDA": 2305.2, "PBE0": 2315.2, "ωB97M-V": 2318.0, "Hartree–Fock": 2326.0, "MP2": 2322.2, "CCSD(T)": 2322.7, "ZBL": 2241.8, "Kr–C": 2314.6, "Molière": 2545.7}, {"distance_Å": 0.45, "r²SCAN": 1687.2, "LDA": 1677.7, "PBE0": 1686.5, "ωB97M-V": 1689.0, "Hartree–Fock": 1696.2, "MP2": 1692.2, "CCSD(T)": 1692.7, "ZBL": 1620.8, "Kr–C": 1679.1, "Molière": 1917.9}, {"distance_Å": 0.5, "r²SCAN": 1215.9, "LDA": 1208.4, "PBE0": 1215.2, "ωB97M-V": 1217.2, "Hartree–Fock": 1221.8, "MP2": 1218.1, "CCSD(T)": 1218.6, "ZBL": 1197.5, "Kr–C": 1242.7, "Molière": 1470.8}, {"distance_Å": 0.6, "r²SCAN": 676.6, "LDA": 671.2, "PBE0": 676.5, "ωB97M-V": 678.0, "Hartree–Fock": 681.7, "MP2": 677.8, "CCSD(T)": 678.4, "ZBL": 688.3, "Kr–C": 714.4, "Molière": 898.0}, {"distance_Å": 0.7, "r²SCAN": 413.6, "LDA": 409.3, "PBE0": 413.7, "ωB97M-V": 415.0, "Hartree–Fock": 419.0, "MP2": 414.7, "CCSD(T)": 415.3, "ZBL": 416.7, "Kr–C": 432.2, "Molière": 567.3}, {"distance_Å": 0.8, "r²SCAN": 269.1, "LDA": 265.3, "PBE0": 269.4, "ωB97M-V": 270.4, "Hartree–Fock": 275.1, "MP2": 270.0, "CCSD(T)": 270.8, "ZBL": 262.2, "Kr–C": 271.7, "Molière": 366.8}, {"distance_Å": 0.9, "r²SCAN": 179.0, "LDA": 175.6, "PBE0": 179.3, "ωB97M-V": 180.2, "Hartree–Fock": 185.1, "MP2": 179.8, "CCSD(T)": 180.7, "ZBL": 170.0, "Kr–C": 176.0, "Molière": 241.1}, {"distance_Å": 1.0, "r²SCAN": 119.1, "LDA": 116.1, "PBE0": 119.4, "ωB97M-V": 120.2, "Hartree–Fock": 124.9, "MP2": 119.8, "CCSD(T)": 120.7, "ZBL": 112.9, "Kr–C": 116.6, "Molière": 160.6}, {"distance_Å": 1.1, "r²SCAN": 78.7, "LDA": 75.97, "PBE0": 78.83, "ωB97M-V": 79.49, "Hartree–Fock": 83.32, "MP2": 79.08, "CCSD(T)": 79.73, "ZBL": 76.52, "Kr–C": 78.69, "Molière": 108.0}, {"distance_Å": 1.2, "r²SCAN": 51.81, "LDA": 49.46, "PBE0": 51.94, "ωB97M-V": 52.49, "Hartree–Fock": 55.86, "MP2": 52.21, "CCSD(T)": 52.74, "ZBL": 52.8, "Kr–C": 53.83, "Molière": 73.28}, {"distance_Å": 1.3, "r²SCAN": 34.46, "LDA": 32.42, "PBE0": 34.58, "ωB97M-V": 35.04, "Hartree–Fock": 38.01, "MP2": 34.87, "CCSD(T)": 35.29, "ZBL": 37.03, "Kr–C": 37.23, "Molière": 50.06}, {"distance_Å": 1.4, "r²SCAN": 23.32, "LDA": 21.52, "PBE0": 23.42, "ωB97M-V": 23.79, "Hartree–Fock": 26.44, "MP2": 23.7, "CCSD(T)": 24.04, "ZBL": 26.35, "Kr–C": 25.98, "Molière": 34.4}, {"distance_Å": 1.5, "r²SCAN": 16.01, "LDA": 14.44, "PBE0": 16.12, "ωB97M-V": 16.45, "Hartree–Fock": 18.88, "MP2": 16.44, "CCSD(T)": 16.71, "ZBL": 19.01, "Kr–C": 18.26, "Molière": 23.76}, {"distance_Å": 1.6, "r²SCAN": 10.83, "LDA": 9.469, "PBE0": 11.0, "ωB97M-V": 11.32, "Hartree–Fock": 13.81, "MP2": 11.48, "CCSD(T)": 11.7, "ZBL": 13.88, "Kr–C": 12.91, "Molière": 16.49}, {"distance_Å": 1.8, "r²SCAN": 4.361, "LDA": 3.297, "PBE0": 4.514, "ωB97M-V": 4.714, "Hartree–Fock": 6.974, "MP2": 4.861, "CCSD(T)": 5.066, "ZBL": 7.657, "Kr–C": 6.543, "Molière": 8.028}, {"distance_Å": 2.0, "r²SCAN": 0.875, "LDA": 0.066, "PBE0": 1.015, "ωB97M-V": 1.098, "Hartree–Fock": 2.941, "MP2": 1.273, "CCSD(T)": 1.401, "ZBL": 4.391, "Kr–C": 3.364, "Molière": 3.958}, {"distance_Å": 2.2, "r²SCAN": -0.969, "LDA": -1.572, "PBE0": -0.826, "ωB97M-V": -0.827, "Hartree–Fock": 0.711, "MP2": -0.645, "CCSD(T)": -0.565, "ZBL": 2.599, "Kr–C": 1.749, "Molière": 1.971}, {"distance_Å": 2.4, "r²SCAN": -1.88, "LDA": -2.326, "PBE0": -1.728, "ωB97M-V": -1.783, "Hartree–Fock": -0.453, "MP2": -1.594, "CCSD(T)": -1.548, "ZBL": 1.579, "Kr–C": 0.918, "Molière": 0.99}], "closest_approach": {"about": "The turning point of a head-on collision with that energy in the centre-of-mass frame, by interpolating each method's energies.", "values": [{"energy_eV": 1, "distance_Å": {"r²SCAN": 1.99, "LDA": 1.927, "PBE0": 2.001, "ωB97M-V": 2.008, "Hartree–Fock": 2.167, "MP2": 2.022, "CCSD(T)": 2.032, "ZBL": 2.591, "Kr–C": 2.373, "Molière": 2.397}, "formulas'_errors_in_%_of_r²SCAN's_distance": {"ZBL": 30.2, "Kr–C": 19.3, "Molière": 20.4}, "of_the_methods_but_Hartree–Fock": {"spread_in_%_of_r²SCAN's_distance": 5.3, "against_ZBL": "all stop the atoms closer together"}}, {"energy_eV": 3, "distance_Å": {"r²SCAN": 1.864, "LDA": 1.814, "PBE0": 1.872, "ωB97M-V": 1.88, "Hartree–Fock": 1.996, "MP2": 1.888, "CCSD(T)": 1.898, "ZBL": 2.144, "Kr–C": 2.035, "Molière": 2.079}, "formulas'_errors_in_%_of_r²SCAN's_distance": {"ZBL": 15.0, "Kr–C": 9.2, "Molière": 11.5}, "of_the_methods_but_Hartree–Fock": {"spread_in_%_of_r²SCAN's_distance": 4.5, "against_ZBL": "all stop the atoms closer together"}}, {"energy_eV": 10, "distance_Å": {"r²SCAN": 1.619, "LDA": 1.588, "PBE0": 1.624, "ωB97M-V": 1.631, "Hartree–Fock": 1.698, "MP2": 1.636, "CCSD(T)": 1.641, "ZBL": 1.708, "Kr–C": 1.675, "Molière": 1.739}, "formulas'_errors_in_%_of_r²SCAN's_distance": {"ZBL": 5.5, "Kr–C": 3.4, "Molière": 7.4}, "of_the_methods_but_Hartree–Fock": {"spread_in_%_of_r²SCAN's_distance": 3.3, "against_ZBL": "all stop the atoms closer together"}}, {"energy_eV": 30, "distance_Å": {"r²SCAN": 1.335, "LDA": 1.319, "PBE0": 1.336, "ωB97M-V": 1.34, "Hartree–Fock": 1.364, "MP2": 1.338, "CCSD(T)": 1.342, "ZBL": 1.361, "Kr–C": 1.36, "Molière": 1.437}, "formulas'_errors_in_%_of_r²SCAN's_distance": {"ZBL": 2.0, "Kr–C": 1.9, "Molière": 7.6}, "of_the_methods_but_Hartree–Fock": {"spread_in_%_of_r²SCAN's_distance": 1.7, "against_ZBL": "all stop the atoms closer together"}}, {"energy_eV": 100, "distance_Å": {"r²SCAN": 1.042, "LDA": 1.035, "PBE0": 1.043, "ωB97M-V": 1.045, "Hartree–Fock": 1.055, "MP2": 1.044, "CCSD(T)": 1.046, "ZBL": 1.031, "Kr–C": 1.039, "Molière": 1.12}, "formulas'_errors_in_%_of_r²SCAN's_distance": {"ZBL": -1.1, "Kr–C": -0.4, "Molière": 7.4}, "of_the_methods_but_Hartree–Fock": {"spread_in_%_of_r²SCAN's_distance": 1.0, "against_ZBL": "all stop the atoms farther apart"}}, {"energy_eV": 300, "distance_Å": {"r²SCAN": 0.774, "LDA": 0.771, "PBE0": 0.774, "ωB97M-V": 0.775, "Hartree–Fock": 0.779, "MP2": 0.775, "CCSD(T)": 0.775, "ZBL": 0.77, "Kr–C": 0.778, "Molière": 0.847}, "formulas'_errors_in_%_of_r²SCAN's_distance": {"ZBL": -0.5, "Kr–C": 0.5, "Molière": 9.5}, "of_the_methods_but_Hartree–Fock": {"spread_in_%_of_r²SCAN's_distance": 0.6, "against_ZBL": "all stop the atoms farther apart"}}, {"energy_eV": 1000, "distance_Å": {"r²SCAN": 0.532, "LDA": 0.53, "PBE0": 0.531, "ωB97M-V": 0.532, "Hartree–Fock": 0.532, "MP2": 0.532, "CCSD(T)": 0.532, "ZBL": 0.531, "Kr–C": 0.538, "Molière": 0.577}, "formulas'_errors_in_%_of_r²SCAN's_distance": {"ZBL": 0.0, "Kr–C": 1.2, "Molière": 8.6}, "of_the_methods_but_Hartree–Fock": {"spread_in_%_of_r²SCAN's_distance": 0.3, "against_ZBL": "they disagree on the sign"}}, {"energy_eV": 3000, "distance_Å": {"r²SCAN": 0.3602, "LDA": 0.3596, "PBE0": 0.3601, "ωB97M-V": 0.3603, "Hartree–Fock": 0.3606, "ZBL": 0.3582, "Kr–C": 0.3621, "Molière": 0.3727}, "formulas'_errors_in_%_of_r²SCAN's_distance": {"ZBL": -0.6, "Kr–C": 0.5, "Molière": 3.5}, "of_the_methods_but_Hartree–Fock": {"spread_in_%_of_r²SCAN's_distance": 0.2, "against_ZBL": "all stop the atoms farther apart"}}]}, "momentum_transfer_cross_section": {"about": "The classical scattering integral of 1 − cos θ over the impact area, at that energy in the centre-of-mass frame, by our own quadrature. A calculated curve counts only where it's positive, so the pair's attraction is left out. The nuclear stopping is the energy that the moving atom loses to one at rest, integrated over the impact area, and so is that area times half its loss in a head-on collision. It's for the elements' mean masses, and leaves out electronic stopping.", "values": [{"energy_eV": 100, "area_Å²": {"r²SCAN": 4.01, "LDA": 3.95, "PBE0": 4.02, "ωB97M-V": 4.03, "Hartree–Fock": 4.12, "MP2": 4.02, "CCSD(T)": 4.04, "ZBL": 3.96, "Kr–C": 4.02, "Molière": 4.61}, "formulas'_errors_in_%_of_r²SCAN's_area": {"ZBL": -1.2, "Kr–C": 0.2, "Molière": 14.8}, "nuclear_stopping": {"K on Se": {"energy_in_the_laboratory_eV": 150, "eV_Å²": {"r²SCAN": 266.0, "ZBL": 263.0}}, "Se on K": {"energy_in_the_laboratory_eV": 302, "eV_Å²": {"r²SCAN": 537.0, "ZBL": 530.0}}}}, {"energy_eV": 300, "area_Å²": {"r²SCAN": 2.36, "LDA": 2.33, "PBE0": 2.36, "ωB97M-V": 2.36, "Hartree–Fock": 2.39, "MP2": 2.36, "CCSD(T)": 2.37, "ZBL": 2.29, "Kr–C": 2.33, "Molière": 2.76}, "formulas'_errors_in_%_of_r²SCAN's_area": {"ZBL": -2.9, "Kr–C": -0.9, "Molière": 17.0}, "nuclear_stopping": {"K on Se": {"energy_in_the_laboratory_eV": 449, "eV_Å²": {"r²SCAN": 468.0, "ZBL": 454.0}}, "Se on K": {"energy_in_the_laboratory_eV": 906, "eV_Å²": {"r²SCAN": 945.0, "ZBL": 917.0}}}}, {"energy_eV": 1000, "area_Å²": {"r²SCAN": 1.14, "LDA": 1.13, "PBE0": 1.14, "ωB97M-V": 1.14, "Hartree–Fock": 1.14, "MP2": 1.14, "CCSD(T)": 1.14, "ZBL": 1.14, "Kr–C": 1.17, "Molière": 1.37}, "formulas'_errors_in_%_of_r²SCAN's_area": {"ZBL": 0.2, "Kr–C": 2.6, "Molière": 20.7}, "nuclear_stopping": {"K on Se": {"energy_in_the_laboratory_eV": 1495, "eV_Å²": {"r²SCAN": 753.0, "ZBL": 754.0}}, "Se on K": {"energy_in_the_laboratory_eV": 3020, "eV_Å²": {"r²SCAN": 1520.0, "ZBL": 1520.0}}}}, {"energy_eV": 3000, "area_Å²": {"r²SCAN": 0.555, "LDA": 0.553, "PBE0": 0.554, "ωB97M-V": 0.555, "Hartree–Fock": 0.556, "ZBL": 0.544, "Kr–C": 0.558, "Molière": 0.619}, "formulas'_errors_in_%_of_r²SCAN's_area": {"ZBL": -1.9, "Kr–C": 0.6, "Molière": 11.6}, "nuclear_stopping": {"K on Se": {"energy_in_the_laboratory_eV": 4485, "eV_Å²": {"r²SCAN": 1100.0, "ZBL": 1080.0}}, "Se on K": {"energy_in_the_laboratory_eV": 9059, "eV_Å²": {"r²SCAN": 2230.0, "ZBL": 2180.0}}}}]}, "electronic_states": {"about": "In r²SCAN. The screening is the energy as a share of the bare nuclei's repulsion. The spin is the excess of electrons with one spin over those with the other, or 2S. Where S² is well over S(S + 1), the determinant mixes several spin states, and its spin needn't be the true ground state's. Other methods' spins are given where their lowest configuration's differs. A dipole is positive if the second atom's end is. The next configuration's energy is over the lowest's, and is given only where one that was run lies within 1 eV. It has to differ in its numbers of σ, π, δ or φ electrons, or of doubly filled orbitals.", "values": [{"distance_Å": 0.2, "screening": 0.254, "electrons": "21 σ, 24 π, 8 δ", "spin": 1, "S²": 0.75, "highest_filled_level_eV": -4.62, "dipole_D": -0.54, "next_configuration_eV": 0.74, "starts_tried": 10}, {"distance_Å": 0.25, "screening": 0.194, "electrons": "22 σ, 24 π, 7 δ", "spin": 1, "S²": 0.75, "highest_filled_level_eV": -5.29, "dipole_D": -1.26, "next_configuration_eV": 0.53, "starts_tried": 9}, {"distance_Å": 0.3, "screening": 0.151, "electrons": "22 σ, 24 π, 7 δ", "spin": 1, "S²": 0.75, "highest_filled_level_eV": -5.18, "dipole_D": -2.79, "starts_tried": 10}, {"distance_Å": 0.35, "screening": 0.121, "electrons": "22 σ, 24 π, 7 δ", "spin": 1, "S²": 0.75, "highest_filled_level_eV": -5.06, "dipole_D": -3.45, "starts_tried": 10}, {"distance_Å": 0.4, "screening": 0.0996, "electrons": "22 σ, 24 π, 7 δ", "spin": 1, "S²": 0.75, "highest_filled_level_eV": -4.97, "dipole_D": -3.99, "next_configuration_eV": 0.9, "starts_tried": 11}, {"distance_Å": 0.45, "screening": 0.0816, "electrons": "23 σ, 23 π, 7 δ", "spin": 3, "S²": 3.76, "highest_filled_level_eV": -4.03, "dipole_D": -1.18, "next_configuration_eV": 0.09, "starts_tried": 26}, {"distance_Å": 0.5, "screening": 0.0654, "electrons": "24 σ, 23 π, 6 δ", "spin": 3, "S²": 3.76, "highest_filled_level_eV": -3.56, "dipole_D": -2.3, "next_configuration_eV": 0.22, "starts_tried": 24}, {"distance_Å": 0.6, "screening": 0.0436, "electrons": "24 σ, 22 π, 7 δ", "spin": 3, "S²": 3.76, "highest_filled_level_eV": -2.83, "dipole_D": -0.75, "next_configuration_eV": 0.01, "starts_tried": 24}, {"distance_Å": 0.7, "screening": 0.0311, "electrons": "24 σ, 23 π, 6 δ", "spin": 3, "S²": 3.76, "highest_filled_level_eV": -3.37, "dipole_D": -2.08, "next_configuration_eV": 0.85, "starts_tried": 18}, {"distance_Å": 0.8, "screening": 0.0231, "electrons": "24 σ, 24 π, 5 δ", "spin": 1, "S²": 0.75, "highest_filled_level_eV": -4.13, "dipole_D": -2.81, "next_configuration_eV": 0.59, "starts_tried": 15}, {"distance_Å": 0.9, "screening": 0.0173, "electrons": "24 σ, 24 π, 5 δ", "spin": 1, "S²": 0.75, "highest_filled_level_eV": -2.73, "dipole_D": -2.71, "starts_tried": 14}, {"distance_Å": 1.0, "screening": 0.0128, "electrons": "24 σ, 24 π, 5 δ", "spin": 1, "S²": 0.75, "highest_filled_level_eV": -1.79, "dipole_D": -2.66, "next_configuration_eV": 0.59, "starts_tried": 9}, {"distance_Å": 1.1, "screening": 0.00931, "electrons": "25 σ, 24 π, 4 δ", "spin": 1, "S²": 0.75, "highest_filled_level_eV": -2.66, "dipole_D": 0.03, "next_configuration_eV": 0.34, "starts_tried": 8}, {"distance_Å": 1.2, "screening": 0.00668, "electrons": "25 σ, 24 π, 4 δ", "spin": 1, "S²": 0.75, "highest_filled_level_eV": -2.66, "dipole_D": -0.29, "next_configuration_eV": 0.96, "starts_tried": 8}, {"distance_Å": 1.3, "screening": 0.00482, "electrons": "25 σ, 24 π, 4 δ", "spin": 1, "S²": 0.75, "highest_filled_level_eV": -2.66, "dipole_D": -0.33, "starts_tried": 8}, {"distance_Å": 1.4, "screening": 0.00351, "electrons": "25 σ, 24 π, 4 δ", "spin": 1, "S²": 0.75, "highest_filled_level_eV": -2.69, "dipole_D": 0.04, "starts_tried": 8}, {"distance_Å": 1.5, "screening": 0.00258, "electrons": "25 σ, 24 π, 4 δ", "spin": 1, "S²": 0.75, "highest_filled_level_eV": -2.65, "dipole_D": 0.42, "starts_tried": 8}, {"distance_Å": 1.6, "screening": 0.00186, "electrons": "25 σ, 24 π, 4 δ", "spin": 1, "S²": 0.75, "highest_filled_level_eV": -2.7, "dipole_D": -1.85, "starts_tried": 8}, {"distance_Å": 1.8, "screening": 0.000844, "electrons": "25 σ, 24 π, 4 δ", "spin": 1, "S²": 0.75, "highest_filled_level_eV": -3.45, "dipole_D": -5.12, "starts_tried": 7}, {"distance_Å": 2.0, "screening": 0.000188, "electrons": "25 σ, 24 π, 4 δ", "spin": 1, "S²": 0.75, "highest_filled_level_eV": -4.4, "dipole_D": -6.48, "starts_tried": 6}, {"distance_Å": 2.2, "screening": -0.000229, "electrons": "25 σ, 24 π, 4 δ", "spin": 1, "S²": 0.76, "highest_filled_level_eV": -4.48, "dipole_D": -7.37, "next_configuration_eV": 0.83, "starts_tried": 7}, {"distance_Å": 2.4, "screening": -0.000485, "electrons": "25 σ, 24 π, 4 δ", "spin": 1, "S²": 0.76, "highest_filled_level_eV": -4.23, "dipole_D": -8.24, "next_configuration_eV": 0.29, "starts_tried": 10}]}, "convergence_with_the_basis": [{"distance_Å": 0.35, "r²SCAN_eV": {"double_zeta": 3245.6, "triple_zeta": 3217.4, "quadruple_zeta": 3214.3}, "triple_over_quadruple_in_%": 0.1}, {"distance_Å": 0.8, "r²SCAN_eV": {"double_zeta": 272.3, "triple_zeta": 269.1, "quadruple_zeta": 268.6}, "triple_over_quadruple_in_%": 0.2}, {"distance_Å": 1.3, "r²SCAN_eV": {"double_zeta": 34.91, "triple_zeta": 34.46, "quadruple_zeta": 34.36}, "triple_over_quadruple_in_%": 0.3}, {"distance_Å": 1.8, "r²SCAN_eV": {"double_zeta": 4.432, "triple_zeta": 4.361, "quadruple_zeta": 4.335}, "triple_over_quadruple_in_%": 0.6}], "against_VASP": {"about": "How close VASP's PAW files can come. These are other runs than those above: r²SCAN without spin and with Fermi smearing of 0.3 eV, for the pair and its atoms, so that both codes treat spin and occupations alike. The values are free energies. VASP had its PBE-made files, a cubic box of 11 Å and the stated cutoff. Its error is against PySCF with all electrons, and includes those of its frozen cores, its overlapping spheres, its cutoff and its box, and that of PySCF's basis. The box's reached 3.5% in tests with Cs, at 3 eV. VASP's error is given as a percentage only where the all-electron repulsion is over 3 eV. A null is a run that didn't converge or finish, as VASP's may not where its spheres overlap far.", "values": [{"distance_Å": 0.9, "all_electrons_eV": 178.9, "VASP_eV": {"K_pv and Se at 400 eV": 91.54, "K_sv and Se at 400 eV": 129.4, "K_sv_GW and Se_sv_GW at 900 eV": 199.8}, "error_in_%": {"K_pv and Se at 400 eV": -48.8, "K_sv and Se at 400 eV": -27.7, "K_sv_GW and Se_sv_GW at 900 eV": 11.7}}, {"distance_Å": 1.0, "all_electrons_eV": 118.8, "VASP_eV": {"K_pv and Se at 400 eV": 61.46, "K_sv and Se at 400 eV": 87.55, "K_sv_GW and Se_sv_GW at 900 eV": 121.9}, "error_in_%": {"K_pv and Se at 400 eV": -48.3, "K_sv and Se at 400 eV": -26.3, "K_sv_GW and Se_sv_GW at 900 eV": 2.6}}, {"distance_Å": 1.1, "all_electrons_eV": 78.32, "VASP_eV": {"K_pv and Se at 400 eV": 42.33, "K_sv and Se at 400 eV": 60.34, "K_sv_GW and Se_sv_GW at 900 eV": 76.93}, "error_in_%": {"K_pv and Se at 400 eV": -46.0, "K_sv and Se at 400 eV": -23.0, "K_sv_GW and Se_sv_GW at 900 eV": -1.8}}, {"distance_Å": 1.2, "all_electrons_eV": 51.59, "VASP_eV": {"K_pv and Se at 400 eV": 30.37, "K_sv and Se at 400 eV": 42.46, "K_sv_GW and Se_sv_GW at 900 eV": 50.11}, "error_in_%": {"K_pv and Se at 400 eV": -41.1, "K_sv and Se at 400 eV": -17.7, "K_sv_GW and Se_sv_GW at 900 eV": -2.9}}, {"distance_Å": 1.3, "all_electrons_eV": 34.27, "VASP_eV": {"K_pv and Se at 400 eV": 22.82, "K_sv and Se at 400 eV": 30.33, "K_sv_GW and Se_sv_GW at 900 eV": 33.5}, "error_in_%": {"K_pv and Se at 400 eV": -33.4, "K_sv and Se at 400 eV": -11.5, "K_sv_GW and Se_sv_GW at 900 eV": -2.2}}, {"distance_Å": 1.4, "all_electrons_eV": 23.11, "VASP_eV": {"K_pv and Se at 400 eV": 17.79, "K_sv and Se at 400 eV": 21.82, "K_sv_GW and Se_sv_GW at 900 eV": 22.84}, "error_in_%": {"K_pv and Se at 400 eV": -23.0, "K_sv and Se at 400 eV": -5.6, "K_sv_GW and Se_sv_GW at 900 eV": -1.2}}, {"distance_Å": 1.5, "all_electrons_eV": 15.78, "VASP_eV": {"K_pv and Se at 400 eV": 14.02, "K_sv and Se at 400 eV": 15.63, "K_sv_GW and Se_sv_GW at 900 eV": 15.72}, "error_in_%": {"K_pv and Se at 400 eV": -11.2, "K_sv and Se at 400 eV": -0.9, "K_sv_GW and Se_sv_GW at 900 eV": -0.4}}, {"distance_Å": 1.6, "all_electrons_eV": 10.68, "VASP_eV": {"K_pv and Se at 400 eV": 10.67, "K_sv and Se at 400 eV": 10.92, "K_sv_GW and Se_sv_GW at 900 eV": 10.69}, "error_in_%": {"K_pv and Se at 400 eV": -0.1, "K_sv and Se at 400 eV": 2.3, "K_sv_GW and Se_sv_GW at 900 eV": 0.1}}, {"distance_Å": 1.8, "all_electrons_eV": 4.306, "VASP_eV": {"K_pv and Se at 400 eV": 5.141, "K_sv and Se at 400 eV": 4.563, "K_sv_GW and Se_sv_GW at 900 eV": 4.329}, "error_in_%": {"K_pv and Se at 400 eV": 19.4, "K_sv and Se at 400 eV": 6.0, "K_sv_GW and Se_sv_GW at 900 eV": 0.5}}, {"distance_Å": 2.0, "all_electrons_eV": 0.88, "VASP_eV": {"K_pv and Se at 400 eV": 1.486, "K_sv and Se at 400 eV": 1.027, "K_sv_GW and Se_sv_GW at 900 eV": 0.901}}, {"distance_Å": 2.2, "all_electrons_eV": -1.03, "VASP_eV": {"K_pv and Se at 400 eV": -0.684, "K_sv and Se at 400 eV": -0.934, "K_sv_GW and Se_sv_GW at 900 eV": -1.001}}]}, "run_times": ["a free atom's levels in PySCF, in r²SCAN and then Hartree–Fock, to choose its frozen core, 2 runs (1 atoms): 3 to 7 s each on 16 vCPUs (AMD EPYC).", "all-electron runs of a free atom in PySCF: a search of its configurations in r²SCAN, and then LDA, PBE0, ωB97M-V, Hartree–Fock, MP2 and CCSD(T), 2 runs (1 atoms): 12 to 25 s each on 16 vCPUs (AMD EPYC).", "all-electron runs of the pair at each distance in PySCF: a search of its configurations in r²SCAN, and then LDA, PBE0, ωB97M-V, Hartree–Fock, MP2 and CCSD(T) (2 atoms): 1,347 s on 32 vCPUs (AMD EPYC).", "a search of the pair's configurations, in all-electron Hartree–Fock in PySCF (2 atoms): 583 s on 16 vCPUs (AMD EPYC).", "all-electron r²SCAN single points without spin in PySCF, of the pair and its atoms (2 atoms): 69 s on 16 vCPUs (Intel Xeon)."]}